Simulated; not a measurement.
{"formula": "Dy3S2Cl5", "space_group": "Pnma", "property": "lattice thermal conductivity", "of": {"temperature_K": 300}, "method": {"name": "the phonons' Boltzmann equation with three-phonon, four-phonon and isotope scattering, and wave-like tunnelling between branches, on forces from r²SCAN", "program": "Our DFT code, phono3py 4.13 and FourPhonon 1.3, with our own scripts for the force constants", "known_error": "In our test of r²SCAN near 300 K on 44 crystals that are bonded in three dimensions, it lay typically 13% above single crystals' measured values and 50% above polycrystals', and one in ten was off by a factor of 2."}, "notes": ["The crystal is taken as perfectly ordered, and any mixing of its elements on one kind of site, as in a solid solution, would usually lower the conductivity, and greatly if their masses differ widely.", "The conductivity is a mean over directions, for the perfect lattice as it is at 0 K, whether or not that survives to this temperature.", "The force constants were fitted to the forces in 36 randomly displaced supercells, with Born charges found by perturbation theory in our DFT code with r²SCAN.", "The strongest bonds set the cubic forces' share, which says little of a loosely held atom.", "The carriers' medians are weighted by the heat that each mode carries, and that of the free path needn't be the product of the other two. These medians follow whichever modes still carry the heat, so more scattering can raise them.", "Branches are counted from the lowest at each wavevector.", "The phonons' mesh has 105 wavevectors, and a listed mode's share of the heat is that of all its equivalent wavevectors together. The modes nearest Γ also stand for the longer waves that the mesh misses, so their shares, and those of the lowest frequencies, depend on the mesh.", "Tunnelling between branches is in the conductivity, and is left out of the shares of the heat and of the medians.", "The 4f levels of Dy, which scatter phonons and hold heat in a real crystal, are left out.", "An element's sites are numbered in the order in which the structure lists them.", "Wavevectors q are in the reciprocal axes of the conventional cell.", "Our tests of these vibrations against measurement had no crystal with a partly filled 4f shell in the core.", "The remaining notes are on the crystal's structure and ground state.", "Dy is calculated as trivalent, with its 4f electrons held in the core, so their moment and levels are left out. Its PAW file is pslibrary's, regenerated with an added f projector that was set by agreement with VASP.", "The gap in r²SCAN is usually too narrow, but the 4f levels that are left out, above all Pr's and Tb's, can really lie inside a wide gap, and make the real one narrower still."], "caution": "Some of these results are doubtful; see the notes after them.", "values": {"conductivity_W_per_m_K": 0.97, "conductivity_by_axis_W_per_m_K": {"a": 1.3, "b": 0.66, "c": 0.99}, "isotopically_pure_conductivity_W_per_m_K": 0.98, "conductivity_in_100_nm_grains_W_per_m_K": 0.84, "conductivity_by_axis_within_one_100_nm_grain_W_per_m_K": {"a": 1.1, "b": 0.62, "c": 0.8}, "frequency_below_which_heat_is_carried_in_100_nm_grains_cm-1": {"50%": 45, "90%": 144}, "percent_of_heat_by_the_lowest_three_branches_in_100_nm_grains": 35, "lattice_thermal_diffusivity_mm2_per_s": 0.58, "isochoric_heat_capacity_MJ_per_m3_K": 1.67, "heat_carriers": {"median_free_path_nm": 10, "median_speed_km_per_s": 2.0, "median_lifetime_ps": 5.1, "percent_of_heat_capacity_that_carries_half_the_heat": 0.71}, "frequency_below_which_heat_is_carried_cm-1": {"50%": 38, "90%": 122}, "percent_of_heat_by_frequency_cm-1": {"0 to 25": 20, "25 to 50": 45, "50 to 75": 15, "75 to 100": 8, "100 to 125": 3, "125 to 150": 2, "150 to 175": 1, "175 to 200": 0, "200 to 225": 1, "225 to 250": 1, "over 250": 4}, "percent_of_heat_by_branch": {"1": 10, "2": 19, "3": 9, "4": 16, "5": 4, "6": 3, "7 to 120": 40}, "modes_that_carry_the_most_heat": [{"branch": 4, "at": "q = (0, 0, 1/7)", "equivalent_wavevectors": 2, "frequency_cm-1": 30, "speed_km_per_s": 3.8, "lifetime_ps": 25, "percent_of_heat": 8.2}, {"branch": 2, "at": "q = (1/5, 0, 1/7)", "equivalent_wavevectors": 4, "frequency_cm-1": 28, "speed_km_per_s": 2.3, "lifetime_ps": 25, "percent_of_heat": 5.7}, {"branch": 7, "at": "q = (1/5, 0, 0)", "equivalent_wavevectors": 2, "frequency_cm-1": 45, "speed_km_per_s": 4.1, "lifetime_ps": 8.8, "percent_of_heat": 4.6}, {"branch": 2, "at": "q = (0, 0, 1/7)", "equivalent_wavevectors": 2, "frequency_cm-1": 21, "speed_km_per_s": 2.8, "lifetime_ps": 23, "percent_of_heat": 3.9}, {"branch": 2, "at": "q = (1/5, 0, 0)", "equivalent_wavevectors": 2, "frequency_cm-1": 27, "speed_km_per_s": 2.7, "lifetime_ps": 13, "percent_of_heat": 2.9}, {"branch": 2, "at": "q = (1/5, 1/3, 0)", "equivalent_wavevectors": 4, "frequency_cm-1": 27, "speed_km_per_s": 2.5, "lifetime_ps": 6.8, "percent_of_heat": 2.2}, {"branch": 1, "at": "q = (1/5, 0, 0)", "equivalent_wavevectors": 2, "frequency_cm-1": 22, "speed_km_per_s": 2.1, "lifetime_ps": 14, "percent_of_heat": 2.0}, {"branch": 4, "at": "q = (0, 1/3, 0)", "equivalent_wavevectors": 2, "frequency_cm-1": 18, "speed_km_per_s": 3.2, "lifetime_ps": 15, "percent_of_heat": 2.0}], "heat_capacity_weighted_anharmonic_linewidth_percent_of_frequency": 3.7, "cubic_forces_at_classical_thermal_displacements_percent_of_harmonic": 17, "four_phonon_percent_of_heat_carrying_phonons_scattering": 14, "tunnelling_percent_of_conductivity": 28}, "structure": {"cell": {"a": 6.793, "b": 21.653, "c": 6.339}, "sites": [["Dy", "4c", 0.0395, 0.25, 0.0506], ["Dy", "8d", 0.1221, 0.0975, 0.4507], ["S", "8d", 0.1693, 0.6721, 0.6899], ["Cl", "4c", 0.1857, 0.25, 0.6549], ["Cl", "8d", 0.0371, 0.6166, 0.1643], ["Cl", "8d", 0.1695, 0.5196, 0.6748]], "relaxed_in": "r²SCAN", "starting_structure": "a calculated one from the Materials Project"}, "ground_state": {"method": "r²SCAN", "program": "our DFT code", "energy_above_hull_meV_per_atom": 6, "magnetic_order_without_4f_moments": "none"}, "notes_on_the_results": {"notes": ["The conductivity would be 14% higher without four-phonon scattering, and 1% lower in the relaxation-time approximation.", "Our own correction for the longest sound waves, which phono3py's mesh samples poorly, gives 14% of the conductivity.", "The grains' walls are taken to scatter every phonon. The conductivity in grains includes 0.27 W/(m K) of tunnelling, which was calculated again with the walls' scattering added to the modes' widths. The values by axis within one grain include tunnelling.", "Tunnelling isn't calculated again for the mean values without four-phonon scattering and with one isotope of each element, but is held at 0.27 W/(m K).", "By the fitted force constants, the lowest optical mode at Γ is 8 cm⁻¹, with 64% of its kinetic energy on Dy (57% on Dy2) and 33% on Cl (21% on Cl3); and the lowest mode of the waves that double the cell, at q = (0, 1/2, 0), is 7 cm⁻¹, moving the atoms mostly along c, with 66% of its kinetic energy on Dy (49% on Dy2 and 16% on Dy1) and 28% on Cl (14% on Cl3). Under 40 cm⁻¹ the fit can be off by tens of cm⁻¹, and can hide a weak instability. A mode can be low because its atoms are heavy, so these shares needn't show which atom is held most loosely.", "In its harmonic spectrum, by frozen waves, a mode at Γ or on the zone's boundary is too soft, beside the calculation's noise, to be sure of its frequency or that it's real."]}, "run_times": {"this_property": ["Drawing of randomly displaced supercells: 3 s on 4 vCPUs (AMD EPYC).", "Our DFT code, r²SCAN single point, 40 runs: from 11 s (120 atoms, 2 k-points) to 83 s (200 atoms, 3 k-points) on 16 vCPUs, summing to 23 min.", "Our DFT code, r²SCAN DFPT permittivity and Born charges with their ground state (40 atoms, 12 k-points, 72-point k-mesh for the field's response in a reduced basis): 9.2 min on 16 vCPUs (AMD EPYC).", "phono3py and FourPhonon, phonon Boltzmann transport with three-phonon scattering and randomly sampled four-phonon processes, after a fit of force constants to given forces (40 atoms, 105 three-phonon q-points): 7.8 min on 16 vCPUs (Intel Xeon).", "Together these used 11 vCPU-hours."]}}